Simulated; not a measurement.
{"formula": "BaSr2CoO5", "space_group": "I4/mcm", "property": "effective masses", "method": {"name": "r²SCAN+U without spin–orbit coupling or phonons, as the bare bands' conductivity masses, averaged over each edge's carriers at 300 K", "program": "The DFT code and BoltzTraP2 26.3.1"}, "notes": ["A carrier's mass is the harmonic mean over directions.", "The distance to the next band is the least at one k-point, among the states within 0.1 eV of the edge.", "The moments are held in their order, which a real crystal may have lost at 300 K. Another order, even of nearly the same energy, can halve or double a heavy mass.", "Values are capped at 50 mₑ. A heavier mass is only rough, and the interpolation's noise can make it far too light.", "These masses can depend strongly on the U, and with the same U two codes differed by a quarter in one of our tests. Real carriers in such a crystal may hop as small polarons, which are left out.", "The remaining notes are on the crystal's structure and ground state.", "In our tests on oxides, the gap in r²SCAN with a U missed measured ones by 0.5 eV on average, and was about as often too wide as too narrow.", "r²SCAN+U can choose the wrong magnetic order, or give one to a crystal that really has none."], "caution": "Some of these results are doubtful; see the notes after them.", "structure": {"cell": {"a": 6.99, "c": 11.319}, "sites": [["Ba", "4a", 0, 0, 0.25], ["Sr", "8h", 0.1769, 0.6769, 0], ["Co", "4b", 0, 0.5, 0.25], ["O", "4c", 0, 0, 0], ["O", "16l", 0.1397, 0.6397, 0.3506]], "relaxed_in": "r²SCAN+U (U = 2.3 eV on Co)", "starting_structure": "a calculated one from the Alexandria database"}, "values": {"electron_mass_mₑ": 13, "electron_masses_by_direction_mₑ": {"in the ab plane": 8.7, "along c": "over 50"}, "electron_density_of_states_mass_mₑ": 8.6, "effective_density_of_conduction_states_at_300_K_per_cm3": 6.4e+20, "distance_to_the_next_conduction_band_of_its_spin_eV": 0.0, "hole_mass_mₑ": 1.4, "hole_masses_by_direction_mₑ": {"in the ab plane": 23, "along c": 0.49}, "hole_density_of_states_mass_mₑ": 5.0, "effective_density_of_valence_states_at_300_K_per_cm3": 2.8e+20, "distance_to_the_next_valence_band_of_its_spin_eV": 0.0}, "ground_state": {"method": "r²SCAN+U", "program": "dft", "energy_above_hull_meV_per_atom": 0, "magnetic_order": "antiferromagnetic"}, "notes_on_the_results": {"notes": ["Electrons: 8.67 mₑ in the ab plane and 120 along c, with a harmonic mean of 12.5. Their density-of-states mass, with all bands and valleys, is 8.63 mₑ. At the edge's own wavevector, the next band of its spin lies 0.05 eV higher. Among the states within 0.1 eV of the edge, that vertical distance falls to zero.", "The gap of these bands, 0.74 eV, is well under HSE06's, 1.82, but HSE06 can overstate the gaps of such compounds, so either may be the nearer.", "The magnetic cell is twice as large as the crystal's primitive cell. That folds the bands, so the next band can be the same one, brought from another wavevector."], "on_the_method": {"known_error": "We have no test on magnets or on bands as narrow as its electrons', whose masses depend strongly on the functional and the U, and whose real carriers often hop as small polarons."}}, "run_times": {"this_property": ["r²SCAN+U single point with band energies, 7 runs (36 atoms, 72 k-points, spin-polarised): from 19 s (bands at 1 k-point) to 7.0 min (bands at 320 k-points) on 16 vCPUs, summing to 17 min.", "BoltzTraP2, band interpolation and Boltzmann transport (36 atoms, 22 bands, 372 irreducible k-points): 12 s on 4 vCPUs (AMD EPYC).", "Together these used 4.5 vCPU-hours."]}}